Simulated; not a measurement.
{"formula": "Ni2Si(P2O7)2", "space_group": "C2/c", "property": "magnetic ground state among collinear orders", "method": {"name": "r²SCAN+U (U = 2.4 eV on Ni)", "program": "dft", "known_error": "On oxides and halides with a U in our tests, it told rightly whether a magnet has a net moment or is an antiferromagnet in 158 of 184, missed measured ordered moments by 0.3 μB on average, and gave an order to 10 of 11 that really have none. Its competing phases and elements may have used one too. Put on one zero, their energies agreed within 0.13 meV per atom in nine of ten, but about one magnetic run in fifty ended in another state."}, "notes": ["The moments are spins alone, and a site's is that within a sphere whose radius is about 0.4 of its atom's shortest bond.", "A label such as O7 counts that element's sites, in the structure's order.", "In our tests on oxides of divalent Mn or Ni, the gap in r²SCAN with a U was mostly too narrow, by up to 1.8 eV."], "caution": "Some of these results are doubtful; see the notes after them.", "structure": {"cell": {"a": 16.93, "b": 4.91, "c": 12.22, "beta": 103.63}, "sites": [["Ni", "8f", 0.2476, 0.1498, 0.129], ["Si", "4e", 0, 0.8385, 0.25], ["P", "8f", 0.1267, 0.3683, 0.6365], ["P", "8f", 0.1365, 0.1663, 0.4158], ["O", "8f", 0.0456, 0.353, 0.6776], ["O", "8f", 0.0642, 0.0299, 0.3318], ["O", "8f", 0.0955, 0.2172, 0.5186], ["O", "8f", 0.1442, 0.3404, 0.1201], ["O", "8f", 0.1544, 0.4305, 0.3678], ["O", "8f", 0.1946, 0.1968, 0.7073], ["O", "8f", 0.2056, 0.0318, 0.9553]], "relaxed_in": "r²SCAN+U (U = 2.4 eV on Ni)", "starting_structure": "a measured one from the Crystallography Open Database"}, "values": {"magnetic_order": "antiferromagnetic", "kind_of_order_is_decided_in_this_method": true, "net_moment_μB_per_formula_unit": 0.0, "site_moments_μB": {"Ni": [1.73, -1.73], "O7": [0.05, -0.05]}, "list_of_orders": [{"order": "spins opposed in none of the Ni–Ni pairs at 3.32 Å, all at 3.83 Å and none at 8.36 Å", "energy_meV_per_magnetic_atom": -1.1}, {"order": "the ground state's order (spins opposed in none of the Ni–Ni pairs at 3.32 Å, all at 3.83 Å and all at 8.36 Å)", "energy_meV_per_magnetic_atom": -1.1}, {"order": "spins opposed in none of the Ni–Ni pairs at 3.32 Å, half at 3.83 Å and none at 8.36 Å", "energy_meV_per_magnetic_atom": -0.3}, {"order": "spins opposed in none of the Ni–Ni pairs at 3.32 Å, half at 3.83 Å and all at 8.36 Å", "energy_meV_per_magnetic_atom": -0.3}, {"order": "spins opposed in all of the Ni–Ni pairs at 3.32 Å, all at 3.83 Å and all at 8.36 Å", "energy_meV_per_magnetic_atom": -0.1}, {"order": "parallel spins", "energy_meV_per_magnetic_atom": 0}]}, "ground_state": {"method": "r²SCAN+U", "program": "dft", "energy_above_hull_meV_per_atom": 0}, "notes_on_the_results": {"notes": ["By their coarse meshes of k-points, the list's energies can be several meV off.", "Spins are parallel out to 3.32 Å, and opposed in all of the Ni–Ni pairs at 3.83 Å and in none at 4.91 Å. The spins form (001) layers 2.9 to 3.1 Å apart, two up and two down.", "This is the lowest state found from 16 collinear starts. The list's distances and energies, per Ni, are from rougher runs with fewer k-points, on the structure relaxed from parallel spins. With the full k-points, and relaxed only where that promised a gain, this state lies 1.1 meV per Ni below parallel spins. Relaxing this order promised next to no gain, so its structure is the one to which the parallel start relaxed. The list leaves out further states, from −0.1 up."]}}